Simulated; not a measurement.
{"formula": "TlSnBr3", "space_group": "R3c", "property": "spin–orbit splittings at the band edges", "method": {"name": "r²SCAN with spin–orbit coupling", "program": "dft", "known_error": "In our tests on 11 semiconductors with no atom heavier than tellurium, r²SCAN's split-off energies were typically 5% under the measured ones (in Carrier and Wei, arXiv:cond-mat/0403409), while its gaps are usually too narrow, and its spin splittings have had only one test against measurement (Sakano et al., arXiv:1205.3005)."}, "notes": ["The bands, and so the gap, were made self-consistent with spin–orbit coupling, with no atom moved.", "Coordinates of k are in the reciprocal axes of the conventional cell.", "The remaining notes are on the crystal's structure and ground state.", "Without spin–orbit coupling, the gap in r²SCAN+rVV10 of a halide of Tl or Pb is typically about 10% too narrow.", "With spin–orbit coupling a gap in r²SCAN+rVV10 is usually too narrow, so it needn't be nearer the real one than the gap without."], "caution": "The crystal's structure or ground state is in some doubt; see the notes after the results.", "values": {"r²SCAN_gap_without_the_coupling_eV": 3.0, "r²SCAN_gap_with_the_coupling_eV": 2.81, "valence_top_at": "near k = (0.04, 0.04, 0)", "conduction_bottom_at": "near k = (0, 0.62, 0.53)", "valence_spin_splitting_meV": 43, "valence_spin_splitting_coefficient_α_eV_Å": 0.36, "conduction_spin_splitting_meV": 17}, "structure": {"cell": {"a": 8.468, "c": 16.605}, "sites": [["Tl", "6a", 0, 0, 0], ["Sn", "6a", 0, 0, 0.2526], ["Br", "18b", 0.0861, 0.3933, 0.3197]], "relaxed_in": "r²SCAN+rVV10", "starting_structure": "a calculated one from the Alexandria database"}, "ground_state": {"method": "r²SCAN+rVV10", "program": "dft", "energy_above_hull_meV_per_atom": 44, "magnetic_order": "none"}, "notes_on_the_results": {"notes": ["Without the coupling, neither edge is a threefold level that lies clear of the other bands, so no split-off energy is given.", "Spins at the valence edge: the band's two branches lie 43 meV apart. The edge lies 0.062 Å⁻¹ from Γ, where time reversal makes them meet, and 10 meV higher than the band there. Near Γ they part by 2αk, with a linear coefficient α of 0.36 eV Å across [0 0 1] and next to nothing along it. The spins circle round the point at right angles to k, in Rashba's pattern. Their component along any one axis makes up at most 50% of their squared length, with each direction of k weighted by its splitting squared. Rashba's pattern makes up 100% of the spins' squared length, with the same weights.", "Spins at the conduction edge: the band's two branches lie 17 meV apart. The edge is a valley away from the k-points at which time reversal makes them meet, so it has no linear coefficient. Of such points the band comes nearest to the edge at the zone-boundary point k = (0, 0.5, 1), 84 meV higher, near which its branches part by 2αk, with α of 0.43 eV Å roughly along [1 2 0], 0.26 along [1 0 0], and next to nothing at right angles to both.", "The remaining notes are on the crystal's structure and ground state.", "The crystal's relaxation moved far from the starting structure.", "Another structure of this formula, one built by analogy with a form of TlSnI₃, in space group Cmcm, lies 26 meV per atom below the crystal."]}, "run_times": {"this_property": ["r²SCAN single point, 2 runs (10 atoms): 6 s (3×3×3 k-mesh) and 14 s (5×5×5 k-mesh) on 4 vCPUs (Intel Xeon).", "r²SCAN single point with band energies, 3 runs (10 atoms, 3×3×3 k-mesh): from 11 s (bands at 11 k-points) to 25 s (bands at 43 k-points) on 4 vCPUs (Intel Xeon), summing to 53 s.", "r²SCAN+SOC single point with band energies (10 atoms, 3×3×3 k-mesh, with a search for the band edges over many further k-points): 14 s on 16 vCPUs (AMD EPYC).", "Together these used 8.6 vCPU-minutes."]}}